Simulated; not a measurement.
{"formula": "BiOsSe", "space_group": "P2_1/c", "property": "Bader charges", "method": {"name": "r²SCAN, with Bader's analysis of the density", "program": "our DFT code", "known_error": "In our tests on over 100 crystals, our DFT code's and VASP's mean charges of an element differed by 0.01 e in the median, and by about 0.3 e at most, in perchlorates, where our DFT code's match a calculation with all the electrons."}, "notes": ["A Bader charge is not an oxidation state: in a salt it's usually smaller, and in an alloy it also counts how the atoms share the space.", "Our own script averages the atoms' charges, and gives any maximum of the density on a bond between two like atoms of a non-metal or metalloid to those atoms.", "The values leave out spin–orbit coupling."], "caution": "The crystal's structure or ground state is in some doubt; see the notes after the results.", "structure": {"cell": {"a": 6.573, "b": 6.451, "c": 6.587, "beta": 113.2}, "sites": [["Bi", "4e", 0.1444, 0.1379, 0.3771], ["Os", "4e", 0.2966, 0.513, 0.3029], ["Se", "4e", 0.353, 0.635, 0.6782]], "relaxed_in": "r²SCAN", "starting_structure": "a calculated one from the Materials Project"}, "values": {"mean_charges_e": {"Bi": 0.47, "Os": -0.08, "Se": -0.38}, "mean_basin_volumes_Å3": {"Bi": 24.1, "Os": 19.0, "Se": 21.0}}, "ground_state": {"method": "r²SCAN", "program": "our DFT code", "energy_above_hull_meV_per_atom": 205, "magnetic_order": "none"}, "notes_on_the_results": {"notes": ["The remaining notes are on the crystal's structure and ground state.", "Spin–orbit coupling narrows the gap in r²SCAN little, if at all. In our tests on such compounds of Pb, Bi or Po, that gap was typically 20 to 30% narrower than HSE06's, which may itself be too wide."]}, "run_times": {"this_property": ["Our DFT code, r²SCAN single point with Bader charges (12 atoms, 150 k-points): 42 s on 4 vCPUs (AMD EPYC)."]}}